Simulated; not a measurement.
{"formula": "PtVTe2", "space_group": "P2_1/c", "property": "relaxed structure and formation energy", "method": {"name": "r²SCAN+rVV10", "program": "our DFT code", "known_error": "On layered crystals in our tests, it missed measured formation enthalpies by 0.08 eV per atom and volumes by 1.9% on average. Its competing phases and elements may have used any of our builds. Put on one zero, their energies agreed within 0.13 meV per atom in nine of ten, but about one magnetic run in fifty ended in another state."}, "notes": ["A learned potential took the relaxation's first steps, and DFT finished it. No distortion of lower symmetry was looked for, except any that an order of spins or orbitals brings, so the crystal may be unstable against one.", "The values with spin–orbit coupling rest on a further run, with no atom moved and the spins started along c. All the others leave it out. In our tests on six compounds, our DFT code and VASP differed by 0.01 eV per atom on average in the coupling's effect on the formation energy.", "The hull is built from a list of measured and predicted phases of these elements, in the same method. Most of those were relaxed by a learned potential and then loosely by DFT, which in a few left the potential's cell as it was.", "In our tests the cohesive energies of 22 transition metals missed by 0.4 eV per atom on average, and a compound carries its elements' errors in proportion.", "The states at the Fermi level are averaged over about 0.1 eV.", "A label such as Te1 counts that element's sites, in the structure's order.", "The formation energy is relative to fcc Pt, bcc V and trigonal Te.", "Our list of phases has no other structure of this formula, so none was compared.", "r²SCAN+rVV10 can give a metal moments that are too large, or that the real one lacks, and can choose the wrong order."], "values": {"formation_energy_eV_per_atom": -0.382, "energy_above_hull_meV_per_atom": 155, "cohesive_energy_eV_per_atom": 4.4, "band_gap_eV": 0.0, "states_at_fermi_level_per_eV_per_atom": 0.35, "unenhanced_sommerfeld_coefficient_mJ_per_K2_per_mol_of_atoms": 0.83, "density_g_per_cm3": 8.76, "volume_Å3_per_atom": 23.74, "magnetic_order": "antiferromagnetic", "kind_of_order_is_decided_in_this_method": true, "net_moment_μB_per_formula_unit": 0.0, "formation_energy_with_spin_orbit_eV_per_atom": -0.365, "band_gap_with_spin_orbit_eV": 0.0, "states_at_fermi_level_with_spin_orbit_per_eV_per_atom": 0.38, "dimensions_of_bonding": 2, "is_polar": false, "nearest_neighbours_Å": {"Pt–Te": 2.6, "V–Te": 2.73}, "neighbours": {"Pt": "4 Te at 2.60 to 2.87 Å, 1 Pt at 2.64 Å and 4 V at 2.74 to 2.93 Å", "V": "5 Te at 2.73 to 3.18 Å, 4 Pt at 2.74 to 2.93 Å and 3 V (1 at 3.15 and 2 at 3.35 Å)", "Te1": "2 Pt at 2.72 and 2.87 Å and 3 V (1 at 2.73, 1 at 2.76 and 1 at 2.86 Å)", "Te2": "2 Pt at 2.60 and 2.62 Å and 2 V at 2.78 and 3.18 Å"}, "lowest_mixture_of_other_formulas": [{"formula": "PtTe2", "space_group": "P-3m1", "share_of_atoms": 0.5, "formation_energy_eV_per_atom": -0.427, "structure_is_from": "the Materials Project"}, {"formula": "VTe", "space_group": "P6_3/mmc", "share_of_atoms": 0.333, "formation_energy_eV_per_atom": -0.633, "structure_is_from": "the Materials Project"}, {"formula": "VPt", "space_group": "Pmma", "share_of_atoms": 0.167, "formation_energy_eV_per_atom": -0.673, "structure_is_from": "the Materials Project"}], "energy_above_that_mixture_meV_per_atom": 155}, "structure": {"cell": {"a": 8.288, "b": 6.38, "c": 7.918, "beta": 114.88}, "sites": [["Pt", "4e", 0.119, 0.1525, 0.0541], ["V", "4e", 0.0345, 0.529, 0.8206], ["Te", "4e", 0.221, 0.7255, 0.1571], ["Te", "4e", 0.3289, 0.2276, 0.4039]], "relaxed_in": "r²SCAN+rVV10", "before_relaxation": {"source": "a guess, made by putting other elements into a known structure and scaling its cell", "space_group": "P2_1/c", "cell": {"a": 8.499, "b": 6.309, "c": 8.308, "beta": 118.17}, "sites": [["Pt", "4e", 0.1269, 0.145, 0.0581], ["V", "4e", 0.0216, 0.5205, 0.8079], ["Te", "4e", 0.2172, 0.7291, 0.1386], ["Te", "4e", 0.3178, 0.2369, 0.4051]]}}, "notes_on_the_results": {"notes": ["Through its 4 Te, Pt shares edges with 1 Pt and 4 V, and corners with 2 Pt (Pt–Te–Pt 105°) and 2 V. Through its 5 Te, V shares edges with 4 Pt and 3 V, and corners with 2 Pt and 2 V (V–Te–V 120°).", "The strongest bonds, judged by their lengths, form layers, and the shortest contact between those is Te–Te at 3.89 Å."]}, "run_times": {"relaxation_and_ground_state": ["The learned potential PET-OMat, first guess at the structure, which DFT may not use (16 atoms): 10 s on 4 vCPUs (Intel Xeon).", "Our DFT code, r²SCAN+rVV10 single point, 17 runs: from 6 s (16 atoms, 30 k-points, spin-polarised) to 66 s (32 atoms, 48 k-points, spin-polarised, light settings) on 16 vCPUs, summing to 6.5 min.", "Our DFT code, r²SCAN+rVV10 relaxation, 10 runs (spin-polarised): from 29 s (16 atoms, 240 k-points, 2 steps) to 6.3 min (16 atoms, 96 k-points, 9 steps) on 16 vCPUs, summing to 25 min.", "Our DFT code, r²SCAN+rVV10 single point with band energies (16 atoms, 256 k-points, bands at 322 k-points, spin-polarised): 2.2 min on 16 vCPUs (Intel Xeon).", "Our DFT code, r²SCAN+rVV10 single point with density of states (16 atoms, 75 k-points, 600-point k-mesh for the density of states, spin-polarised): 57 s on 16 vCPUs (AMD EPYC).", "Our DFT code, r²SCAN+rVV10+SOC single point with density of states (16 atoms, 75 k-points, 600-point k-mesh for the density of states): 1.8 min on 16 vCPUs (AMD EPYC).", "Together these used 9.8 vCPU-hours."]}}